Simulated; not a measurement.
{"formula": "FeWO4", "space_group": "P2/c", "property": "relaxed structure and ground state", "method": {"name": "r²SCAN+D4", "program": "dft", "in_general": "The crystal is relaxed with density functional theory in a plane-wave PAW code, using r²SCAN+D4, with spin. That is r²SCAN, a meta-GGA functional, with the D4 correction for dispersion forces. DFT starts from a learned potential's guess (PET-MAD or PET-OMat) where that lies near the starting structure, and from the starting structure too where the guess goes far. A few collinear magnetic orders are tried wherever a moment survives, and the relaxation keeps the starting symmetry unless such an order lowers it. All this is at 0 K, for perfectly ordered crystals, without zero-point energy, spin–orbit coupling or a Hubbard U. D4 adds an attraction between pairs of atoms, whose strength goes by their elements, their numbers of neighbours and their estimated charges, and a term for triples. For many elements the pairs' strength can change abruptly with the number of neighbours, which put steps of up to 40 meV per atom in the energies of their measured crystals as we scaled the cells. Such steps turned up with Be, Na, Mg, K, Ca, Cr, Mn, Fe, Co, Ni, Rb, Sr, Tc, Ru, Pd, In, Sn, Cs, Ba, Eu, Re, Os, Tl and Pb, though seldom with some of them. Smaller ones, of up to about 7 meV per atom, also turned up with some of the other elements, most often Mo and W."}, "notes": ["The dispersion term of r²SCAN+D4 can change abruptly with an atom's number of neighbours. As we scaled measured crystals' cells, this put steps of up to 39 meV per atom in the energies of some with Fe. We didn't check this crystal or its elements' references for such a step. One could make its cell and energy wrong."], "values": {"volume_Å3_per_atom": 10.99, "density_g_per_cm3": 7.65, "formation_energy_eV_per_atom": -2.089, "band_gap_eV": 0.39, "least_direct_gap_eV": 0.41, "magnetic_order": "antiferromagnetic", "net_spin_moment_μB_per_formula_unit": 0.0, "largest_atomic_spin_moment_μB": 3.4}, "structure": {"cell": {"a": 4.668, "b": 5.709, "c": 4.95, "beta": 89.17}, "sites": [["Fe", "2e", 0, 0.166, 0.25], ["W", "2f", 0.5, 0.6836, 0.25], ["O", "4g", 0.2443, 0.1222, 0.6007], ["O", "4g", 0.2815, 0.3925, 0.0676]], "relaxed_in": "r²SCAN+D4", "starting_structure": "a measured one from the Crystallography Open Database", "before_relaxation": {"space_group": "P2/c", "cell": {"a": 4.73, "b": 5.703, "c": 4.952, "beta": 90}, "sites": [["Fe", "2e", 0, 0.1744, 0.25], ["W", "2f", 0.5, 0.6799, 0.25], ["O", "4g", 0.2462, 0.1256, 0.6096], ["O", "4g", 0.2841, 0.395, 0.066]]}}, "measured": ["Measured at an unlisted temperature: a = 4.730 Å, b = 5.703 Å, c = 4.952 Å and β = 90.00° (Zeitschrift für Kristallographie 124, 192, 1967; COD 9008124). The relaxed volume is 1.3% smaller. In the measured cell, the relaxed fractional coordinates put every atom within 0.05 Å of its measured place."], "notes_on_the_results": {"notes": ["Relaxed FeWO₄: space group P2/c, 12 atoms in the primitive cell, 10.99 Å³ per atom, 7.65 g/cm³", "Neighbours: Fe has 6 O (2 at 2.04, 2 at 2.11 and 2 at 2.13 Å) [FeO₆ octahedron, angles 79 to 102°]. W has 6 O (2 at 1.80, 2 at 1.91 and 2 at 2.15 Å) [WO₆ octahedron, uneven bonds, angles 74 to 104°]. O1 has 1 W at 1.80 Å and 2 Fe at 2.11 and 2.13 Å. O2 has 2 W at 1.91 and 2.15 Å and 1 Fe at 2.04 Å. The shortest Fe–Fe distance is 3.12 Å, W–W 3.24 Å and Fe–W 3.48 Å.", "Formation energy: −2.089 eV per atom, from ferromagnetic bcc Fe (space group Im-3m), bcc W (space group Im-3m) and O₂ molecules.", "Magnetism: antiferromagnetic, with no net moment. Spins are parallel out to 4.55 Å, and opposed in all of the Fe–Fe pairs at 4.67 Å and in none at 4.95 Å. The spins form alternating (100) layers, 4.7 Å apart. The moments within atomic spheres, whose radii are about 0.4 of each atom's shortest bond and so grow with it, are Fe ±3.40, O1 ±0.04 μB.", "This is the lowest state found from 13 collinear starts. On the structure relaxed from parallel spins, rougher runs with fewer k-points give the states these energies in meV per Fe, by the share of Fe–Fe pairs that are opposed: this order (none at 3.09 Å, none at 4.57 Å, all at 4.67 Å and none at 5.69 Å), −20; none at 3.09 Å, all at 4.57 Å, all at 4.67 Å and all at 5.69 Å, −15.4; half at 3.09 Å, half at 4.57 Å, all at 4.67 Å and none at 5.69 Å, −6.9; half at 3.09 Å, half at 4.57 Å, all at 4.67 Å and all at 5.69 Å, −5.4; parallel, 0; all at 3.09 Å, all at 4.57 Å, none at 4.67 Å and none at 5.69 Å, +9.2. With each relaxed and with the full k-points, this state lies 19.1 meV per Fe below parallel spins. The list leaves out further states, from −5.1 up. In the list, the state at 0 is a metal.", "Band gap (r²SCAN+D4): 0.39 eV, indirect. The least direct gap is 0.41 eV. That is in the zone of the magnetic cell, which is twice as large as the crystal's primitive cell and folds its bands."]}, "run_times": {"this_calculation": ["r²SCAN+D4 single point, 8 runs (12 atoms): from 15 s (150 k-points, light settings) to 60 s (150 k-points, spin-polarised, light settings) on 4 vCPUs (Intel Xeon), summing to 5.8 min.", "r²SCAN+D4 single point, 15 runs (spin-polarised): from 9 s (24 atoms, 72 k-points, light settings) to 85 s (24 atoms, 144 k-points) on 16 vCPUs, summing to 7.0 min.", "r²SCAN+D4 relaxation, 5 runs (spin-polarised): from 3.5 min (12 atoms, 300 k-points, 16 steps) to 6.5 min (24 atoms, 75 k-points, 28 steps) on 16 vCPUs (AMD EPYC), summing to 25 min.", "r²SCAN+D4 relaxation (24 atoms, 144 k-points, spin-polarised, 15 steps): 8.3 min on 32 vCPUs (Intel Xeon).", "r²SCAN+D4 single point with band energies, 2 runs (24 atoms, 144 k-points, spin-polarised): 29 s (bands at 39 k-points) and 75 s (bands at 164 k-points) on 16 vCPUs.", "Together these used 14 vCPU-hours."]}}